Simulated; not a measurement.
{"formula": "AuF3", "space_group": "P6_122", "property": "effective masses", "method": {"name": "r²SCAN+rVV10 without spin–orbit coupling or phonons, as the bare bands' conductivity masses, averaged over each edge's carriers at 300 K", "program": "The DFT code and BoltzTraP2 26.3.1"}, "notes": ["A carrier's mass is the harmonic mean over directions.", "The distance to the next band is the least at one k-point, among the states within 0.1 eV of the edge.", "Spin–orbit coupling on its heavy atoms can change the masses markedly.", "Coordinates of k are in the reciprocal axes of the conventional cell.", "The remaining notes are on the crystal's structure and ground state.", "In our tests on compounds of Rh, Ir, Pd, Pt or Au with oxygen or a halogen, the gap in r²SCAN+rVV10 was typically 30 to 50% narrower than HSE06's, which may itself be too wide.", "With spin–orbit coupling a gap in r²SCAN+rVV10 is usually too narrow, so it needn't be nearer the real one than the gap without."], "caution": "Some of these results are doubtful; see the notes after them.", "values": {"electron_mass_mₑ": 2.7, "electron_masses_by_direction_mₑ": {"in the ab plane": 3.6, "along c": 1.8}, "electron_density_of_states_mass_mₑ": 5.2, "effective_density_of_conduction_states_at_300_K_per_cm3": 3e+20, "conduction_bottom_at": "M", "distance_to_the_next_conduction_band_eV": 0.0, "hole_mass_mₑ": 6.4, "hole_masses_by_direction_mₑ": {"in the ab plane": 23, "along c": 2.6}, "hole_density_of_states_mass_mₑ": 13, "effective_density_of_valence_states_at_300_K_per_cm3": 1.2e+21, "valence_top_at": "Γ", "distance_to_the_next_valence_band_eV": 0.0}, "structure": {"cell": {"a": 4.981, "c": 16.574}, "sites": [["Au", "6b", 0.235, 0.47, 0.25], ["F", "6a", 0.1426, 0, 0], ["F", "12c", 0.2214, 0.5414, 0.6623]], "relaxed_in": "r²SCAN+rVV10", "starting_structure": "a calculated one from the Materials Project"}, "ground_state": {"method": "r²SCAN+rVV10", "program": "dft", "energy_above_hull_meV_per_atom": 0, "magnetic_order": "none"}, "notes_on_the_results": {"notes": ["With spin–orbit coupling the valence top is at a point near k = (0.29, 0.29, 0), so the holes' masses may differ from these.", "The gap of these bands, 2.05 eV, is well under HSE06's with spin–orbit coupling, 3.47, so their edges may be other states than the real ones, or have other shapes.", "A check of the slopes at some points suggests that the interpolation makes the holes about 9% too light."], "on_the_method": {"known_error": "We have no test on bands as narrow as its holes', whose masses depend strongly on the functional, and whose real carriers often hop as small polarons."}}, "run_times": {"this_property": ["r²SCAN+rVV10 single point with band energies, 6 runs (24 atoms, 50 k-points): from 12 s (bands at 24 k-points) to 81 s (bands at 320 k-points) on 16 vCPUs (AMD EPYC), summing to 4.8 min.", "r²SCAN+rVV10 single point with band energies (24 atoms, 50 k-points, bands at 1 k-point): 15 s on 4 vCPUs (AMD EPYC).", "BoltzTraP2, band interpolation and Boltzmann transport (24 atoms, 13 bands, 455 irreducible k-points): 25 s on 4 vCPUs (Intel Xeon).", "Together these used 79 vCPU-minutes."]}}